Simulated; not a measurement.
{"formula": "LaAgIn", "space_group": "Imm2", "property": "electric field gradients and quadrupole couplings", "method": {"name": "r²SCAN", "program": "dft", "known_error": "In our tests on 74 crystals, 83 quadrupole couplings of various elements lay typically 10% from the measured ones, and within 25% four times in five, though small ones can be far off."}, "notes": ["The gradients are for atoms at rest. Vzz is the tensor's principal value of largest size. A coupling is the size of eQVzz/h, for the isotope's tabulated quadrupole moment Q (Stone, IAEA, INDC(NDS)-0833, 2021). A site's number counts its element's sites in the structure's order.", "Spin–orbit coupling is left out, which can move the gradients at and beside In. In our tests it moved some heavy elements' by next to nothing, and Bi's in Bi₂Se₃ by over half."], "caution": "Some of these results are doubtful; see the notes after them.", "values": {"sites": {"La1": {"Vzz_1e21_V_per_m2": 2.17, "asymmetry": 0.51, "isotope": "139La", "quadrupole_coupling_size_MHz": 10.8, "highest_NQR_line_MHz": 2.25}, "La2": {"Vzz_1e21_V_per_m2": -3.3, "asymmetry": 0.53, "isotope": "139La", "quadrupole_coupling_size_MHz": 16.4, "highest_NQR_line_MHz": 3.42}, "Ag": {"Vzz_1e21_V_per_m2": 15.7, "asymmetry": 0.08}, "In": {"Vzz_1e21_V_per_m2": 7.97, "asymmetry": 0.14, "Vzz_axis": "towards a neighbouring In", "isotope": "115In", "quadrupole_coupling_size_MHz": 149, "highest_NQR_line_MHz": 24.7}}}, "structure": {"cell": {"a": 4.926, "b": 7.648, "c": 8.425}, "sites": [["La", "2a", 0, 0, 0], ["La", "2b", 0, 0.5, 0.0541], ["Ag", "4d", 0, 0.2198, 0.3621], ["In", "4d", 0, 0.2965, 0.6945]], "relaxed_in": "r²SCAN", "starting_structure": "a calculated one from the Alexandria database"}, "ground_state": {"method": "r²SCAN", "program": "dft", "energy_above_hull_meV_per_atom": 0, "magnetic_order": "none"}, "notes_on_the_results": {"notes": ["Among the atoms of In, Vzz lies along 2 different directions.", "By Löwdin's projections, In's p orbital along the axis of Vzz holds 0.77 electrons, and the two across it 0.93 each on average. These counts move charge from anions to cations, so they compare only between sites with like neighbours, and to about 0.03 electron. In our tests an imbalance of under 0.2 electron followed the gradient poorly.", "At La1, La2 and Ag, a coarser mesh of k-points may change the gradient by up to a quarter, or by 0.04 × 10²¹ V/m² where it is small."]}, "run_times": {"this_property": ["r²SCAN single point with electric field gradients, 2 runs (6 atoms): 16 s (1,215 k-points) and 32 s (2,592 k-points) on 16 vCPUs (AMD EPYC).", "r²SCAN single point (6 atoms, 576 k-points): 37 s on 4 vCPUs (AMD EPYC).", "Together these used 15 vCPU-minutes."]}}